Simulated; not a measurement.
{"series": "S in place of Al at the interfaces of IrAl (CsCl type)", "what_changes": "the other material or the faces that meet", "about": "These values are gathered from the members' own records, and the series may have further members that aren't given here. A pair of members is compared in the methods that have both. The methods disagree on it if two put it in opposite orders, each by more than any stated margin, and it's otherwise too close to tell if one is within that margin. Signs are counted likewise. A percentage is null where the mean size is within the margin. Agreement between methods doesn't show that they're right.", "quantities": [{"quantity": "segregation energy, in eV: the guest's lowest form at the interface less its lowest in the bulk, so negative where it's bound", "methods_and_checks": ["r²SCAN relaxations, from a learned potential's search, with the other methods as single points on those structures, scaled to their own lattices. They're at 0 K, with one guest in a small periodic cell. A guest is kept to its named sort of site, in the bulk too, though it may prefer another. In our tests on 6 cases at interfaces, twice the area moved the lowest segregation energy by 0.04 eV on average (8% of the mean size, and at most 0.11 eV), and the change in the work of separation by 0.07 eV on average (8% of the mean size, and at most 0.18 eV). Harder searches on other potentials found a form over 0.05 eV lower, in the bulk or at the interface, in none of 20 random cases, and on the faces in 4 of 20. None of those tests had a compound wire or SiO2. The perfect crystal's energy, from which a segregation energy counts, is corrected to a cell of 432 sites, by r²SCAN's change there, in every method. Too few measurements could be compared to pass or fail our segregation energies at interfaces. Against the only one, a loosely measured enthalpy at Al's interface with Al₂O₃, r²SCAN bound the guest too weakly, by 57% of the measured size."], "members": [{"member": "coincidence interface of IrAl(110) with Ta-terminated WC-type TaN(0001)", "r²SCAN": -2.17, "PBEsol": -1.73, "RPBE": -1.77}, {"member": "metastable form of the coincidence interface of IrAl(110) with O-terminated α-quartz SiO2(0001)", "note": "The clean interface is only metastable. In r²SCAN, at the interface, the cell without the guest is magnetic, which may be an artefact. The clean interface already has Ir on sites of the crystal's Al (1.3 to 1.4 Å from the plane). Sites here are named by their atoms in the clean cell. So a guest or vacancy in such an atom's place is really on the other sublattice, and its binding includes that antisite's removal, while the other element in its place restores the crystal's order.", "r²SCAN": -3.29, "PBEsol": -2.48, "RPBE": -2.7}, {"member": "coincidence interface of IrAl(110) with O-terminated α-quartz SiO2(0001)", "note": "In r²SCAN, at the interface, the cell without the guest is magnetic, which may be an artefact. The clean interface already has Ir on sites of the crystal's Al (1.3 to 1.4 Å from the plane). Sites here are named by their atoms in the clean cell. So a guest or vacancy in such an atom's place is really on the other sublattice, and its binding includes that antisite's removal, while the other element in its place restores the crystal's order.", "r²SCAN": -3.15, "PBEsol": -2.36, "RPBE": -2.58}], "agreement": {"margin": 0.05, "all methods": {"on_each_member's_sign": {"agree": 3, "disagree": 0}, "on_each_pair's_order": {"agree": 3, "disagree": 0}}, "PBEsol against r²SCAN": {"on_each_member's_sign": {"agree": 3, "disagree": 0}, "on_each_pair's_order": {"agree": 3, "disagree": 0}, "mean_difference": 0.68, "mean_absolute_difference_as_percent_of_the_mean_size": 23.7, "mean_absolute_difference_in_changes_between_members_as_percent_of_their_mean_size": 33.0}, "RPBE against r²SCAN": {"on_each_member's_sign": {"agree": 3, "disagree": 0}, "on_each_pair's_order": {"agree": 3, "disagree": 0}, "mean_difference": 0.52, "mean_absolute_difference_as_percent_of_the_mean_size": 18.1, "mean_absolute_difference_in_changes_between_members_as_percent_of_their_mean_size": 17.0}}}, {"quantity": "change in the ideal work of separation, in eV for each guest, when the interface is parted into two free faces, with the guest on the face of the wire", "methods_and_checks": ["r²SCAN relaxations, from a learned potential's search, with the other methods as single points on those structures, scaled to their own lattices. They're at 0 K, with one guest in a small periodic cell. A guest is kept to its named sort of site, in the bulk too, though it may prefer another. In our tests on 6 cases at interfaces, twice the area moved the lowest segregation energy by 0.04 eV on average (8% of the mean size, and at most 0.11 eV), and the change in the work of separation by 0.07 eV on average (8% of the mean size, and at most 0.18 eV). Harder searches on other potentials found a form over 0.05 eV lower, in the bulk or at the interface, in none of 20 random cases, and on the faces in 4 of 20. None of those tests had a compound wire or SiO2. This sort missed its lab check, of the sign of a guest's effect on adhesion. With the guest in the lowest form that counted on either face, r²SCAN (in some cases r²SCAN+rVV10) had the right sign in 12 of 13 cases where it lowers a measured adhesion, and in 6 of 11 where it raises one (3 of 11 before we found values on oxides' faces unsound, and stopped counting them). With the guest kept on the wire's face those were 9 of 13 and 9 of 11. Most of the measurements are loose, and a bare face can be far more reactive than a real one."], "members": [{"member": "coincidence interface of IrAl(110) with Ta-terminated WC-type TaN(0001)", "note": "In r²SCAN, on the faces, the cell without the guest is magnetic, which may be an artefact. The clean IrAl parts more easily within itself, so this isn't where the joint would break, and its own atoms may also gain by staying on the other face.", "r²SCAN": -1.28, "PBEsol": -0.91, "RPBE": -1.11}, {"member": "metastable form of the coincidence interface of IrAl(110) with O-terminated α-quartz SiO2(0001)", "note": "The clean interface is only metastable. In r²SCAN, at the interface, the cell without the guest is magnetic, which may be an artefact. In r²SCAN, on the faces, the cell without the guest is magnetic, which may be an artefact. The clean IrAl parts more easily within itself, so this isn't where the joint would break, and its own atoms may also gain by staying on the other face. So its faces are metastable, and the value of a guest that disturbs them is unsure by up to about 3.0 eV. The bare oxygen-rich face is far more reactive than a real one, and the lowest way of pairing its oxygens wasn't searched for. The clean interface already has Ir on sites of the crystal's Al (1.3 to 1.4 Å from the plane). Sites here are named by their atoms in the clean cell. So a guest or vacancy in such an atom's place is really on the other sublattice, and its binding includes that antisite's removal, while the other element in its place restores the crystal's order.", "r²SCAN": -2.71, "PBEsol": -2.79, "RPBE": -2.57}, {"member": "coincidence interface of IrAl(110) with O-terminated α-quartz SiO2(0001)", "note": "In r²SCAN, at the interface, the cell without the guest is magnetic, which may be an artefact. The clean IrAl parts more easily within itself, so this isn't where the joint would break, and its own atoms may also gain by staying on the other face. So its faces are metastable, and the value of a guest that disturbs them is unsure by up to about 1.8 eV. The bare oxygen-rich face is far more reactive than a real one, and the lowest way of pairing its oxygens wasn't searched for. The clean interface already has Ir on sites of the crystal's Al (1.3 to 1.4 Å from the plane). Sites here are named by their atoms in the clean cell. So a guest or vacancy in such an atom's place is really on the other sublattice, and its binding includes that antisite's removal, while the other element in its place restores the crystal's order.", "r²SCAN": -3.05, "PBEsol": -3.15, "RPBE": -2.94}], "agreement": {"margin": 0.05, "all methods": {"on_each_member's_sign": {"agree": 3, "disagree": 0}, "on_each_pair's_order": {"agree": 3, "disagree": 0}}, "PBEsol against r²SCAN": {"on_each_member's_sign": {"agree": 3, "disagree": 0}, "on_each_pair's_order": {"agree": 3, "disagree": 0}, "mean_difference": 0.0633, "mean_absolute_difference_as_percent_of_the_mean_size": 7.8, "mean_absolute_difference_in_changes_between_members_as_percent_of_their_mean_size": 26.6}, "RPBE against r²SCAN": {"on_each_member's_sign": {"agree": 3, "disagree": 0}, "on_each_pair's_order": {"agree": 3, "disagree": 0}, "mean_difference": 0.14, "mean_absolute_difference_as_percent_of_the_mean_size": 6.0, "mean_absolute_difference_in_changes_between_members_as_percent_of_their_mean_size": 3.4}}}]}